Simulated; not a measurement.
{"material": "In₀.₀₆₂₅Al₀.₆₈₇₅Ga₀.₂₅N/AlN on AlN(0001)", "family": "junctions of wurtzite nitrides and oxides", "design": {"substrate": "AlN", "face": "0001", "first": "In0.0625Al0.6875Ga0.25N", "second": "AlN"}, "junction": "In₀.₀₆₂₅Al₀.₆₈₇₅Ga₀.₂₅N/AlN on AlN(0001)", "substrate": "AlN", "face": "0001", "method": "VASP. Each layer is strained to the substrate's lattice and relaxed in r²SCAN+rVV10. Its band edges are HSE06's, plus the shift that spin–orbit coupling gives the valence edge in r²SCAN. A superlattice of the two, relaxed in r²SCAN, lines them up. An alloy's conduction edge is the centre of its lowest unfolded valley.", "check_against_measurements": {"summary": "Against ten measured wurtzite junctions, all with GaN or ZnO as one side, changes in the barrier for holes were worse than predicting none. That comes from ScAlN on GaN, which missed a second-hand value (Jin et al., 2020, as quoted by Lonergan et al., 2026) by 0.79 eV. Our DFT code gives the same barrier within 0.01, and the cause is unchecked. Scandium was left out of these rules after that was seen. The other nine missed by 0.07 on average, where their measured barriers average only 0.11 and none is over 0.25, so they miss the bar too. Of four barriers for electrons, two came out at about half the measured value, and one at over twice it. Larger barriers are unchecked, and the gaps weren't scored.", "properties": {"barrier for electrons": {"bar": "missed, with only four measured junctions against the six needed, which were 0.18 eV off on barriers that average 0.33", "least_change_taken_as_resolved": "0.35 eV"}, "barrier for holes": {"bar": "missed, with an error in a change of 0.25 eV, or 0.09 without one junction with scandium, where predicting no change has 0.17 and the bar is half of that", "least_change_taken_as_resolved": "0.35 eV"}}, "failed": {"barrier for holes, counting one junction with scandium, which was then left out of the family": "an error in a change of 0.25 eV, against a bar of 0.09 and 0.17 for predicting no change"}}, "limits": "The atoms are at rest and the interfaces abrupt. Each layer is taken as coherent and uniform, whether or not it could be grown so. This method's gaps are mostly too small, by up to about 0.3 eV in cubic III–V compounds, 0.5 in cubic II–VI ones and 0.9 in ZnO, so it can close a narrow gap that is really open. On this polar face the layers' polarisation gives them fields. The barriers are the steps at the interfaces, without those. An alloy's small cell can split its top valence bands without any strain, which lifts its valence edge. The small cell also mixes the valleys, so the conduction edge can lie 0.3 eV above the cell's lowest level, and is then uncertain by about 0.1. The line-up is the mean over two cuts of the alloy's cell, of which the first is shown.", "definition": "A barrier is the step in energy that a carrier meets in passing from the first layer into the second, as the mean of the superlattice's two interfaces. For electrons it is the second layer's conduction edge less the first's, and for holes the first layer's valence edge less the second's.", "barriers_eV": {"HSE06": {"electrons": 0.857, "holes": 0.478}, "HSE06 with spin–orbit coupling": {"electrons": 0.857, "holes": 0.477}}, "alignment_as_calculated": "of type I, with both carriers in the first layer", "fields_along_0001_in_the_superlattices_layers_MV_per_cm": [-3.1, 3.5], "first_layer": {"material": "In0.0625Al0.6875Ga0.25N", "cell": "one special quasirandom structure of 32 atoms", "unstrained_a_by_Vegards_law_A": 3.149, "mean_strain_in_plane_percent": -1.49, "strain_along_growth_axis_percent": 1.04, "mean_tensile_stress_in_plane_GPa": -6.9, "mean_bond_lengths_A": {"Al–N": 1.883, "Ga–N": 1.936, "In–N": 2.075}, "band_gap_eV": {"HSE06": 4.301, "HSE06 with spin–orbit coupling": 4.302}, "HSE06_valleys_above_conduction_edge_eV": {"Γ": [0.0], "U": [1.29, 1.33, 1.29], "K": [1.55], "M": [2.2, 2.27, 2.21]}, "r2SCAN_splitting_of_top_two_valence_bands_by_strain_and_the_cells_low_symmetry_eV": 0.177, "structure_before_relaxing": {"cell_A": [[6.204, 0.0, 0.0], [-3.102, 5.373, 0.0], [0.0, 0.0, 10.23]], "symbols": ["In", "N", "Al", "N", "Al", "N", "Ga", "N", "Al", "N", "Ga", "N", "Al", "N", "Al", "N", "Ga", "N", "Al", "N", "Al", "N", "Al", "N", "Al", "N", "Ga", "N", "Al", "N", "Al", "N"], "positions_A": [[-0.0, 1.791, 1.279], [-0.0, 1.791, 3.197], [1.551, 0.895, 3.836], [1.551, 0.895, 0.639], [-0.0, 1.791, 6.394], [-0.0, 1.791, 8.312], [1.551, 0.895, 8.951], [1.551, 0.895, 5.754], [-1.551, 4.477, 1.279], [-1.551, 4.477, 3.197], [-0.0, 3.582, 3.836], [-0.0, 3.582, 0.639], [-1.551, 4.477, 6.394], [-1.551, 4.477, 8.312], [-0.0, 3.582, 8.951], [-0.0, 3.582, 5.754], [3.102, 1.791, 1.279], [3.102, 1.791, 3.197], [4.653, 0.895, 3.836], [4.653, 0.895, 0.639], [3.102, 1.791, 6.394], [3.102, 1.791, 8.312], [4.653, 0.895, 8.951], [4.653, 0.895, 5.754], [1.551, 4.477, 1.279], [1.551, 4.477, 3.197], [3.102, 3.582, 3.836], [3.102, 3.582, 0.639], [1.551, 4.477, 6.394], [1.551, 4.477, 8.312], [3.102, 3.582, 8.951], [3.102, 3.582, 5.754]]}, "structure_after_relaxing": {"cell_A": [[6.204, 0.0, 0.0], [-3.102, 5.373, 0.0], [0.0, 0.0, 10.243]], "symbols": ["In", "N", "Al", "N", "Al", "N", "Ga", "N", "Al", "N", "Ga", "N", "Al", "N", "Al", "N", "Ga", "N", "Al", "N", "Al", "N", "Al", "N", "Al", "N", "Ga", "N", "Al", "N", "Al", "N"], "positions_A": [[-0.011, 1.793, 1.33], [-0.0, 1.753, 3.436], [1.569, 0.879, 3.905], [1.636, 0.811, 0.587], [-0.002, 1.784, 6.39], [-0.034, 1.812, 8.297], [1.562, 0.891, 8.911], [1.563, 0.883, 5.802], [-1.541, 4.476, 1.247], [-1.546, 4.52, 3.161], [0.003, 3.615, 3.897], [-0.002, 3.712, 0.554], [-1.556, 4.473, 6.417], [-1.561, 4.432, 8.292], [0.0, 3.597, 8.913], [0.003, 3.594, 5.844], [3.11, 1.782, 1.273], [3.105, 1.748, 3.249], [4.638, 0.878, 3.906], [4.566, 0.81, 0.523], [3.105, 1.793, 6.402], [3.136, 1.824, 8.285], [4.642, 0.889, 8.9], [4.642, 0.88, 5.798], [1.539, 4.485, 1.231], [1.547, 4.524, 3.149], [3.1, 3.592, 3.842], [3.102, 3.618, 0.622], [1.557, 4.476, 6.426], [1.56, 4.471, 8.31], [3.101, 3.584, 8.945], [3.1, 3.586, 5.802]]}}, "second_layer": {"material": "AlN", "cell": "four atoms", "unstrained_a_by_Vegards_law_A": 3.102, "mean_strain_in_plane_percent": 0.0, "strain_along_growth_axis_percent": 0.0, "mean_tensile_stress_in_plane_GPa": 0.0, "mean_bond_lengths_A": {"Al–N": 1.888}, "band_gap_eV": {"HSE06": 5.637, "HSE06 with spin–orbit coupling": 5.636}, "HSE06_valleys_above_conduction_edge_eV": {"Γ": [-0.0], "U": [0.67, 0.67, 0.67], "K": [0.71], "M": [1.55, 1.55, 1.55]}, "r2SCAN_splitting_of_top_two_valence_bands_eV": 0.223, "structure_before_relaxing": {"cell_A": [[3.102, 0.0, 0.0], [-1.551, 2.686, 0.0], [0.0, 0.0, 4.97]], "symbols": ["Al", "N", "Al", "N"], "positions_A": [[-0.0, 1.791, 1.242], [-0.0, 1.791, 3.106], [1.551, 0.895, 3.728], [1.551, 0.895, 0.621]]}, "structure_after_relaxing": {"cell_A": [[3.102, 0.0, 0.0], [-1.551, 2.686, 0.0], [0.0, 0.0, 4.97]], "symbols": ["Al", "N", "Al", "N"], "positions_A": [[0.0, 1.791, 1.226], [-0.0, 1.791, 3.123], [1.551, 0.895, 3.711], [1.551, 0.895, 0.638]]}}, "superlattice_before_relaxing": {"cell_A": [[6.204, 0.0, 0.0], [-3.102, 5.373, 0.0], [0.0, 0.0, 30.275]], "symbols": ["In", "N", "Al", "N", "Al", "N", "Ga", "N", "Al", "N", "Ga", "N", "Al", "N", "Al", "N", "Ga", "N", "Al", "N", "Al", "N", "Al", "N", "Al", "N", "Ga", "N", "Al", "N", "Al", "N", "In", "N", "Al", "N", "Al", "N", "Ga", "N", "Ga", "N", "Al", "N", "Al", "N", "Ga", "N", "Al", "N", "Al", "N", "Al", "N", "Al", "N", "Al", "N", "Al", "N", "Al", "N", "Al", "N", "Al", "N", "Al", "N", "Al", "N", "Al", "N", "Al", "N", "Al", "N", "Al", "N", "Al", "N", "Al", "N", "Al", "N", "Al", "N", "Al", "N", "Al", "N", "Al", "N", "Al", "N", "Al", "N"], "positions_A": [[-0.011, 1.793, 1.33], [-0.0, 1.753, 3.436], [1.569, 0.879, 3.905], [1.636, 0.811, 0.587], [-0.002, 1.784, 6.39], [-0.034, 1.812, 8.297], [1.562, 0.891, 8.911], [1.563, 0.883, 5.802], [-1.541, 4.476, 1.247], [-1.546, 4.52, 3.161], [0.003, 3.615, 3.897], [-0.002, 3.712, 0.554], [-1.556, 4.473, 6.417], [-1.561, 4.432, 8.292], [0.0, 3.597, 8.913], [0.003, 3.594, 5.844], [3.11, 1.782, 1.273], [3.105, 1.748, 3.249], [4.638, 0.878, 3.906], [4.566, 0.81, 0.523], [3.105, 1.793, 6.402], [3.136, 1.824, 8.285], [4.642, 0.889, 8.9], [4.642, 0.88, 5.798], [1.539, 4.485, 1.231], [1.547, 4.524, 3.149], [3.1, 3.592, 3.842], [3.102, 3.618, 0.622], [1.557, 4.476, 6.426], [1.56, 4.471, 8.31], [3.101, 3.584, 8.945], [3.1, 3.586, 5.802], [-0.011, 1.793, 11.573], [-0.0, 1.753, 13.68], [1.569, 0.879, 14.148], [1.636, 0.811, 10.83], [-1.541, 4.476, 11.491], [-1.546, 4.52, 13.404], [0.003, 3.615, 14.141], [-0.002, 3.712, 10.797], [3.11, 1.782, 11.516], [3.105, 1.748, 13.493], [4.638, 0.878, 14.15], [4.566, 0.81, 10.766], [1.539, 4.485, 11.474], [1.547, 4.524, 13.392], [3.1, 3.592, 14.085], [3.102, 3.618, 10.865], [-0.0, 1.791, 16.591], [-0.0, 1.791, 18.488], [1.551, 0.895, 19.076], [1.551, 0.895, 16.003], [-0.0, 1.791, 21.561], [-0.0, 1.791, 23.458], [1.551, 0.895, 24.046], [1.551, 0.895, 20.973], [-0.0, 1.791, 26.531], [-0.0, 1.791, 28.428], [1.551, 0.895, 29.016], [1.551, 0.895, 25.943], [-1.551, 4.477, 16.591], [-1.551, 4.477, 18.488], [-0.0, 3.582, 19.076], [-0.0, 3.582, 16.003], [-1.551, 4.477, 21.561], [-1.551, 4.477, 23.458], [-0.0, 3.582, 24.046], [-0.0, 3.582, 20.973], [-1.551, 4.477, 26.531], [-1.551, 4.477, 28.428], [-0.0, 3.582, 29.016], [-0.0, 3.582, 25.943], [3.102, 1.791, 16.591], [3.102, 1.791, 18.488], [4.653, 0.895, 19.076], [4.653, 0.895, 16.003], [3.102, 1.791, 21.561], [3.102, 1.791, 23.458], [4.653, 0.895, 24.046], [4.653, 0.895, 20.973], [3.102, 1.791, 26.531], [3.102, 1.791, 28.428], [4.653, 0.895, 29.016], [4.653, 0.895, 25.943], [1.551, 4.477, 16.591], [1.551, 4.477, 18.488], [3.102, 3.582, 19.076], [3.102, 3.582, 16.003], [1.551, 4.477, 21.561], [1.551, 4.477, 23.458], [3.102, 3.582, 24.046], [3.102, 3.582, 20.973], [1.551, 4.477, 26.531], [1.551, 4.477, 28.428], [3.102, 3.582, 29.016], [3.102, 3.582, 25.943]]}, "superlattice_after_relaxing": {"cell_A": [[6.204, 0.0, 0.0], [-3.102, 5.373, 0.0], [0.0, 0.0, 30.275]], "symbols": ["In", "N", "Al", "N", "Al", "N", "Ga", "N", "Al", "N", "Ga", "N", "Al", "N", "Al", "N", "Ga", "N", "Al", "N", "Al", "N", "Al", "N", "Al", "N", "Ga", "N", "Al", "N", "Al", "N", "In", "N", "Al", "N", "Al", "N", "Ga", "N", "Ga", "N", "Al", "N", "Al", "N", "Ga", "N", "Al", "N", "Al", "N", "Al", "N", "Al", "N", "Al", "N", "Al", "N", "Al", "N", "Al", "N", "Al", "N", "Al", "N", "Al", "N", "Al", "N", "Al", "N", "Al", "N", "Al", "N", "Al", "N", "Al", "N", "Al", "N", "Al", "N", "Al", "N", "Al", "N", "Al", "N", "Al", "N", "Al", "N"], "positions_A": [[-0.0, 1.79, 1.347], [0.0, 1.756, 3.456], [1.567, 0.883, 3.922], [1.638, 0.81, 0.572], [-0.004, 1.787, 6.392], [-0.035, 1.813, 8.299], [1.561, 0.892, 8.902], [1.562, 0.885, 5.817], [-1.541, 4.486, 1.267], [-1.548, 4.527, 3.182], [0.001, 3.618, 3.908], [-0.0, 3.716, 0.605], [-1.557, 4.475, 6.419], [-1.562, 4.433, 8.293], [-0.0, 3.599, 8.903], [0.001, 3.596, 5.856], [3.101, 1.781, 1.29], [3.102, 1.75, 3.271], [4.636, 0.882, 3.918], [4.566, 0.811, 0.571], [3.104, 1.796, 6.404], [3.135, 1.825, 8.286], [4.641, 0.889, 8.89], [4.641, 0.883, 5.809], [1.541, 4.486, 1.266], [1.548, 4.527, 3.179], [3.101, 3.594, 3.855], [3.102, 3.621, 0.662], [1.556, 4.478, 6.426], [1.56, 4.472, 8.309], [3.1, 3.585, 8.934], [3.1, 3.588, 5.815], [-0.012, 1.795, 11.548], [0.0, 1.751, 13.656], [1.57, 0.876, 14.111], [1.637, 0.81, 10.822], [-1.542, 4.474, 11.47], [-1.547, 4.515, 13.383], [0.003, 3.612, 14.111], [-0.001, 3.714, 10.787], [3.11, 1.784, 11.494], [3.107, 1.748, 13.472], [4.638, 0.876, 14.117], [4.565, 0.809, 10.756], [1.54, 4.484, 11.456], [1.549, 4.521, 13.375], [3.102, 3.589, 14.062], [3.102, 3.619, 10.853], [0.001, 1.777, 16.58], [0.001, 1.784, 18.478], [1.55, 0.895, 19.087], [1.565, 0.878, 16.002], [0.0, 1.789, 21.567], [-0.0, 1.791, 23.452], [1.55, 0.896, 24.046], [1.551, 0.895, 20.972], [-0.0, 1.795, 26.534], [-0.0, 1.798, 28.43], [1.564, 0.89, 28.984], [1.549, 0.898, 25.934], [-1.552, 4.476, 16.624], [-1.553, 4.475, 18.505], [0.0, 3.574, 19.084], [0.002, 3.591, 16.057], [-1.55, 4.477, 21.564], [-1.55, 4.479, 23.45], [-0.0, 3.582, 24.044], [0.0, 3.578, 20.971], [-1.555, 4.475, 26.516], [-1.558, 4.473, 28.398], [-0.0, 3.603, 29.002], [-0.0, 3.582, 25.929], [3.102, 1.782, 16.607], [3.102, 1.788, 18.494], [4.656, 0.895, 19.087], [4.641, 0.877, 16.006], [3.102, 1.788, 21.566], [3.102, 1.789, 23.452], [4.654, 0.896, 24.046], [4.654, 0.895, 20.972], [3.102, 1.799, 26.518], [3.102, 1.805, 28.401], [4.639, 0.89, 28.985], [4.654, 0.898, 25.934], [1.554, 4.476, 16.627], [1.554, 4.474, 18.506], [3.103, 3.577, 19.094], [3.102, 3.581, 16.029], [1.55, 4.477, 21.564], [1.55, 4.479, 23.45], [3.102, 3.582, 24.036], [3.102, 3.579, 20.978], [1.554, 4.475, 26.516], [1.557, 4.473, 28.398], [3.102, 3.587, 29.019], [3.102, 3.584, 25.917]]}, "run_times": ["r²SCAN+rVV10 relaxation of a strained layer in VASP, 2 runs (4 to 32 atoms): 98 to 1,089 s each on 16 vCPUs (Intel Xeon).", "r²SCAN and HSE06 levels of a strained layer in VASP, 2 runs (4 to 32 atoms): 66 to 1,578 s each on 16 vCPUs (AMD EPYC).", "r²SCAN levels of a strained layer, without and with spin–orbit coupling, in VASP, 2 runs (4 to 32 atoms): 37 to 666 s each on 16 vCPUs (AMD EPYC, Intel Xeon).", "r²SCAN relaxation of the superlattice in VASP, 2 runs (96 atoms): 527 to 643 s each on 60 vCPUs (AMD EPYC, Intel Xeon)."]}